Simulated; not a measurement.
{"formula": "Ir2MoGa", "space_group": "P4/mmm", "property": "Bader charges", "method": {"name": "r²SCAN, with Bader's analysis of the density", "program": "our DFT code", "known_error": "In our tests on over 100 crystals, our DFT code's and VASP's mean charges of an element differed by 0.01 e in the median, and by about 0.3 e at most, in perchlorates, where our DFT code's match a calculation with all the electrons."}, "notes": ["A Bader charge is not an oxidation state: in a salt it's usually smaller, and in an alloy it also counts how the atoms share the space.", "Our own script averages the atoms' charges, and gives any maximum of the density on a bond between two like atoms of a non-metal or metalloid to those atoms.", "Electrons between the atoms, as in an electride, count as an atom's unless the density has a maximum there.", "The values leave out spin–orbit coupling."], "structure": {"cell": {"a": 2.832, "c": 7.121}, "sites": [["Ir", "2g", 0, 0, 0.2616], ["Mo", "1c", 0.5, 0.5, 0], ["Ga", "1d", 0.5, 0.5, 0.5]], "relaxed_in": "r²SCAN", "starting_structure": "a calculated one from the Alexandria database"}, "values": {"mean_charges_e": {"Ir": -0.88, "Mo": 0.97, "Ga": 0.78}, "mean_basin_volumes_Å3": {"Ir": 17.3, "Mo": 12.5, "Ga": 9.9}}, "ground_state": {"method": "r²SCAN", "program": "our DFT code", "energy_above_hull_meV_per_atom": 5, "magnetic_order": "none"}, "run_times": {"this_property": ["Our DFT code, r²SCAN single point with Bader charges (4 atoms, 3,888 k-points): 24 s on 4 vCPUs (AMD EPYC)."]}}